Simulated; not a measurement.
{"material": "amorphous NbTbO₄ on GaN", "family": "amorphous insulators on GaN and silicon carbide", "design": {"channel": "GaN", "host": "Nb", "guest": "Tb", "share": 0.5, "nitrogen": 0}, "what": "one periodic stack of amorphous NbTbO₄ and GaN(0001), with two interfaces", "formula": "Ga120Nb17Tb17H18N120O77", "method": "Quenched from the melt with the learned potential PET-MAD, and partly relaxed in r²SCAN (our DFT code) with the channel's inner planes held. The barriers use this stack's line-up, HSE06 edges for the channel, and dielectric-dependent PBE0 edges for the vibrating glass. The channel is two mirrored halves, whose backs are capped with hydrogen and face each other across a gap.", "check_against_measurements": {"summary": "Barriers for holes were compared with 18 photoemission values from three groups, mostly of simple oxides on GaN. A change of insulator within one group's values was 0.63 eV off, against 1.03 eV for predicting no change, but among the metal oxides alone it was hardly better than predicting no change. Barriers for electrons failed the same check (1.6 eV off, no better than no change), and oxynitrides, the interface's own dipole and the other properties are unchecked.", "properties": {"barrier for holes": {"bar": "missed, with an error in a change of 0.63 eV, where 0.5 was allowed and predicting no change gives 1.03", "least_change_taken_as_resolved": "0.65 eV"}}, "failed": {"barrier for electrons": "an error in a change of 1.63 eV, against a bar of 0.50 and 1.60 for predicting no change"}}, "known_limit": "Against 12 measured cases on GaN and SiC, ten of this method's conduction edges were within about 0.8 eV, as often high as low. MgO's was about 3 eV too low, and that of an oxide of Al and Ti 1.5 eV too high. So a change in the barrier for electrons between insulators was no better than predicting none. Where our DFT code holds a lanthanide's 4f shell in the core, it uses pslibrary's PAW files with an added f projector. That projector was set by agreement with VASP, so a repeat in VASP isn't wholly independent.", "caveats": ["The learned potential treated Tb as Y. DFT has Tb with its 4f shell in the core, so the edges leave out any 4f levels.", "By our own rule, a cell is partly crystallised if its cations' strongest Bragg peak is over half a perfect crystal's. Glassy ones have 0.15 to 0.4 of it, and some lie between.", "The hybrid's gaps of these glasses can miss those of real films by about 2 eV either way. Silica's is 9.9 eV against a measured 8.9 (Afanas'ev and Stesmans, 2000), and MgO's barriers on GaN are 2.3 eV for holes and 0.1 for electrons, against a measured 1.2 and 2.8 (Supardan and colleagues, 2019)."], "quench_ps": 13.8, "partly_crystallised": false, "strongest_bragg_peak_of_the_cations": 0.353, "barriers_ev": {"electrons": 0.629, "holes": 1.622}, "r2scan_gap_at_one_k_point_ev": 1.885, "largest_force_left_ev_angstrom": 0.106, "structure_from_learned_potential": {"lattice_angstrom": [[9.567, 5.524, 0.0], [-9.567, 5.524, 0.0], [0.0, 0.0, 50.114]], "sites_fractional": [["Ga", 0.0058, 0.5069, 0.5606], ["Ga", 0.1683, 0.8394, 0.5586], ["Ga", 0.0015, 0.0067, 0.5609], ["Ga", 0.1675, 0.34, 0.5603], ["Ga", 0.3313, 0.6693, 0.5594], ["Ga", 0.3367, 0.1721, 0.5596], ["Ga", 0.5044, 0.509, 0.5595], ["Ga", 0.6697, 0.8377, 0.5582], ["Ga", 0.4971, 0.0041, 0.5582], ["Ga", 0.6684, 0.3328, 0.5617], ["Ga", 0.836, 0.6707, 0.5616], ["Ga", 0.8348, 0.1704, 0.5581], ["N", 0.1677, 0.6716, 0.5465], ["N", 0.3327, 0.0051, 0.5456], ["N", 0.1662, 0.1724, 0.5475], ["N", 0.3333, 0.5035, 0.5469], ["N", 0.4999, 0.8358, 0.5472], ["N", 0.5074, 0.3419, 0.5474], ["N", 0.6724, 0.672, 0.5467], ["N", 0.8354, 0.0031, 0.5463], ["N", 0.6666, 0.1682, 0.5465], ["N", 0.8364, 0.5035, 0.5485], ["N", 0.0001, 0.8389, 0.5479], ["N", 0.0023, 0.3399, 0.5471], ["Ga", 0.1665, 0.6669, 0.5079], ["Ga", 0.3331, 0.0008, 0.5075], ["Ga", 0.1664, 0.1673, 0.5085], ["Ga", 0.3331, 0.5, 0.5081], ["Ga", 0.4998, 0.8335, 0.508], ["Ga", 0.5017, 0.3346, 0.5086], ["Ga", 0.6678, 0.6668, 0.5081], ["Ga", 0.8341, 0.0003, 0.5078], ["Ga", 0.6666, 0.1674, 0.5079], ["Ga", 0.8335, 0.5003, 0.5091], ["Ga", 0.9994, 0.834, 0.5086], ["Ga", 0.0009, 0.3348, 0.5081], ["N", 0.0, 0.5, 0.4953], ["N", 0.1667, 0.8333, 0.4953], ["N", 0.0, 0.0, 0.4953], ["N", 0.1667, 0.3333, 0.4953], ["N", 0.3333, 0.6667, 0.4953], ["N", 0.3333, 0.1667, 0.4953], ["N", 0.5, 0.5, 0.4953], ["N", 0.6667, 0.8333, 0.4953], ["N", 0.5, 0.0, 0.4953], ["N", 0.6667, 0.3333, 0.4953], ["N", 0.8333, 0.6667, 0.4953], ["N", 0.8333, 0.1667, 0.4953], ["Ga", 0.0, 0.5, 0.4562], ["Ga", 0.1667, 0.8333, 0.4562], ["Ga", 0.0, 0.0, 0.4562], ["Ga", 0.1667, 0.3333, 0.4562], ["Ga", 0.3333, 0.6667, 0.4562], ["Ga", 0.3333, 0.1667, 0.4562], ["Ga", 0.5, 0.5, 0.4562], ["Ga", 0.6667, 0.8333, 0.4562], ["Ga", 0.5, 0.0, 0.4562], ["Ga", 0.6667, 0.3333, 0.4562], ["Ga", 0.8333, 0.6667, 0.4562], ["Ga", 0.8333, 0.1667, 0.4562], ["N", 0.1667, 0.6667, 0.4435], ["N", 0.3333, 1.0, 0.4435], ["N", 0.1667, 0.1667, 0.4435], ["N", 0.3333, 0.5, 0.4435], ["N", 0.5, 0.8333, 0.4435], ["N", 0.5, 0.3333, 0.4435], ["N", 0.6667, 0.6667, 0.4435], ["N", 0.8333, 1.0, 0.4435], ["N", 0.6667, 0.1667, 0.4435], ["N", 0.8333, 0.5, 0.4435], ["N", 0.0, 0.8333, 0.4435], ["N", 1.0, 0.3333, 0.4435], ["Ga", 0.1667, 0.6667, 0.4044], ["Ga", 0.3333, 1.0, 0.4044], ["Ga", 0.1667, 0.1667, 0.4044], ["Ga", 0.3333, 0.5, 0.4044], ["Ga", 0.5, 0.8333, 0.4044], ["Ga", 0.5, 0.3333, 0.4044], ["Ga", 0.6667, 0.6667, 0.4044], ["Ga", 0.8333, 1.0, 0.4044], ["Ga", 0.6667, 0.1667, 0.4044], ["Ga", 0.8333, 0.5, 0.4044], ["Ga", 0.0, 0.8333, 0.4044], ["Ga", 1.0, 0.3333, 0.4044], ["N", 0.0, 0.5, 0.3916], ["N", 0.1667, 0.8333, 0.3916], ["N", 0.0, 0.0, 0.3916], ["N", 0.1667, 0.3333, 0.3916], ["N", 0.3333, 0.6667, 0.3916], ["N", 0.3333, 0.1667, 0.3916], ["N", 0.5, 0.5, 0.3916], ["N", 0.6667, 0.8333, 0.3916], ["N", 0.5, 0.0, 0.3916], ["N", 0.6667, 0.3333, 0.3916], ["N", 0.8333, 0.6667, 0.3916], ["N", 0.8333, 0.1667, 0.3916], ["Ga", 0.0, 0.5, 0.3526], ["Ga", 0.1667, 0.8333, 0.3526], ["Ga", 0.0, 0.0, 0.3526], ["Ga", 0.1667, 0.3333, 0.3526], ["Ga", 0.3333, 0.6667, 0.3526], ["Ga", 0.3333, 0.1667, 0.3526], ["Ga", 0.5, 0.5, 0.3526], ["Ga", 0.6667, 0.8333, 0.3526], ["Ga", 0.5, 0.0, 0.3526], ["Ga", 0.6667, 0.3333, 0.3526], ["Ga", 0.8333, 0.6667, 0.3526], ["Ga", 0.8333, 0.1667, 0.3526], ["N", 0.1667, 0.6667, 0.3398], ["N", 0.3333, 1.0, 0.3398], ["N", 0.1667, 0.1667, 0.3398], ["N", 0.3333, 0.5, 0.3398], ["N", 0.5, 0.8333, 0.3398], ["N", 0.5, 0.3333, 0.3398], ["N", 0.6667, 0.6667, 0.3398], ["N", 0.8333, 1.0, 0.3398], ["N", 0.6667, 0.1667, 0.3398], ["N", 0.8333, 0.5, 0.3398], ["N", 0.0, 0.8333, 0.3398], ["N", 1.0, 0.3333, 0.3398], ["H", 0.3333, 1.0, 0.3195], ["H", 0.1667, 0.1667, 0.3195], ["H", 0.3333, 0.5, 0.3195], ["H", 0.5, 0.8333, 0.3195], ["H", 0.6667, 0.6667, 0.3195], ["H", 0.6667, 0.1667, 0.3195], ["H", 0.8333, 0.5, 0.3195], ["H", 0.0, 0.8333, 0.3195], ["H", 1.0, 0.3333, 0.3195], ["Ga", 0.0012, 0.5007, 0.9999], ["Ga", 0.1657, 0.8314, 0.001], ["Ga", 0.0001, 0.9975, 0.0009], ["Ga", 0.167, 0.333, 0.9982], ["Ga", 0.3392, 0.6672, 0.9983], ["Ga", 0.3311, 0.1641, 0.0024], ["Ga", 0.4975, 0.4874, 0.9989], ["Ga", 0.6634, 0.8321, 0.9983], ["Ga", 0.4985, 0.0042, 0.9993], ["Ga", 0.6725, 0.3343, 0.0014], ["Ga", 0.8279, 0.6658, 0.997], ["Ga", 0.8314, 0.1656, 0.9997], ["N", 0.1693, 0.6657, 0.012], ["N", 0.3303, 0.9969, 0.0136], ["N", 0.1647, 0.1666, 0.0132], ["N", 0.3346, 0.4964, 0.012], ["N", 0.5008, 0.8372, 0.0122], ["N", 0.5014, 0.3266, 0.0137], ["N", 0.6619, 0.6636, 0.0114], ["N", 0.8326, 0.9985, 0.0118], ["N", 0.6683, 0.166, 0.0135], ["N", 0.8363, 0.5052, 0.0126], ["N", 0.9959, 0.829, 0.0125], ["N", 0.9989, 0.3324, 0.0122], ["Ga", 0.1676, 0.6663, 0.0513], ["Ga", 0.3335, 0.9994, 0.0522], ["Ga", 0.1662, 0.1673, 0.0519], ["Ga", 0.3337, 0.4995, 0.0509], ["Ga", 0.5002, 0.8338, 0.0511], ["Ga", 0.5006, 0.3332, 0.0522], ["Ga", 0.6662, 0.6663, 0.0507], ["Ga", 0.8326, 0.9995, 0.0513], ["Ga", 0.6668, 0.1662, 0.0519], ["Ga", 0.8343, 0.5017, 0.0515], ["Ga", 0.9988, 0.832, 0.0515], ["Ga", 0.0001, 0.3331, 0.0513], ["N", 0.0, 0.5, 0.0646], ["N", 0.1667, 0.8333, 0.0646], ["N", 0.0, 0.0, 0.0646], ["N", 0.1667, 0.3333, 0.0646], ["N", 0.3333, 0.6667, 0.0646], ["N", 0.3333, 0.1667, 0.0646], ["N", 0.5, 0.5, 0.0646], ["N", 0.6667, 0.8333, 0.0646], ["N", 0.5, 0.0, 0.0646], ["N", 0.6667, 0.3333, 0.0646], ["N", 0.8333, 0.6667, 0.0646], ["N", 0.8333, 0.1667, 0.0646], ["Ga", 0.0, 0.5, 0.1037], ["Ga", 0.1667, 0.8333, 0.1037], ["Ga", 0.0, 0.0, 0.1037], ["Ga", 0.1667, 0.3333, 0.1037], ["Ga", 0.3333, 0.6667, 0.1037], ["Ga", 0.3333, 0.1667, 0.1037], ["Ga", 0.5, 0.5, 0.1037], ["Ga", 0.6667, 0.8333, 0.1037], ["Ga", 0.5, 0.0, 0.1037], ["Ga", 0.6667, 0.3333, 0.1037], ["Ga", 0.8333, 0.6667, 0.1037], ["Ga", 0.8333, 0.1667, 0.1037], ["N", 0.1667, 0.6667, 0.1164], ["N", 0.3333, 1.0, 0.1164], ["N", 0.1667, 0.1667, 0.1164], ["N", 0.3333, 0.5, 0.1164], ["N", 0.5, 0.8333, 0.1164], ["N", 0.5, 0.3333, 0.1164], ["N", 0.6667, 0.6667, 0.1164], ["N", 0.8333, 1.0, 0.1164], ["N", 0.6667, 0.1667, 0.1164], ["N", 0.8333, 0.5, 0.1164], ["N", 0.0, 0.8333, 0.1164], ["N", 1.0, 0.3333, 0.1164], ["Ga", 0.1667, 0.6667, 0.1555], ["Ga", 0.3333, 1.0, 0.1555], ["Ga", 0.1667, 0.1667, 0.1555], ["Ga", 0.3333, 0.5, 0.1555], ["Ga", 0.5, 0.8333, 0.1555], ["Ga", 0.5, 0.3333, 0.1555], ["Ga", 0.6667, 0.6667, 0.1555], ["Ga", 0.8333, 1.0, 0.1555], ["Ga", 0.6667, 0.1667, 0.1555], ["Ga", 0.8333, 0.5, 0.1555], ["Ga", 0.0, 0.8333, 0.1555], ["Ga", 1.0, 0.3333, 0.1555], ["N", 0.0, 0.5, 0.1682], ["N", 0.1667, 0.8333, 0.1682], ["N", 0.0, 0.0, 0.1682], ["N", 0.1667, 0.3333, 0.1682], ["N", 0.3333, 0.6667, 0.1682], ["N", 0.3333, 0.1667, 0.1682], ["N", 0.5, 0.5, 0.1682], ["N", 0.6667, 0.8333, 0.1682], ["N", 0.5, 0.0, 0.1682], ["N", 0.6667, 0.3333, 0.1682], ["N", 0.8333, 0.6667, 0.1682], ["N", 0.8333, 0.1667, 0.1682], ["Ga", 0.0, 0.5, 0.2073], ["Ga", 0.1667, 0.8333, 0.2073], ["Ga", 0.0, 0.0, 0.2073], ["Ga", 0.1667, 0.3333, 0.2073], ["Ga", 0.3333, 0.6667, 0.2073], ["Ga", 0.3333, 0.1667, 0.2073], ["Ga", 0.5, 0.5, 0.2073], ["Ga", 0.6667, 0.8333, 0.2073], ["Ga", 0.5, 0.0, 0.2073], ["Ga", 0.6667, 0.3333, 0.2073], ["Ga", 0.8333, 0.6667, 0.2073], ["Ga", 0.8333, 0.1667, 0.2073], ["N", 0.1667, 0.6667, 0.2201], ["N", 0.3333, 1.0, 0.2201], ["N", 0.1667, 0.1667, 0.2201], ["N", 0.3333, 0.5, 0.2201], ["N", 0.5, 0.8333, 0.2201], ["N", 0.5, 0.3333, 0.2201], ["N", 0.6667, 0.6667, 0.2201], ["N", 0.8333, 1.0, 0.2201], ["N", 0.6667, 0.1667, 0.2201], ["N", 0.8333, 0.5, 0.2201], ["N", 0.0, 0.8333, 0.2201], ["N", 1.0, 0.3333, 0.2201], ["H", 0.3333, 1.0, 0.2404], ["H", 0.1667, 0.1667, 0.2404], ["H", 0.3333, 0.5, 0.2404], ["H", 0.5, 0.8333, 0.2404], ["H", 0.6667, 0.6667, 0.2404], ["H", 0.6667, 0.1667, 0.2404], ["H", 0.8333, 0.5, 0.2404], ["H", 0.0, 0.8333, 0.2404], ["H", 1.0, 0.3333, 0.2404], ["O", 0.3078, 0.2057, 0.8606], ["Tb", 0.7115, 0.3284, 0.883], ["O", 0.9301, 0.908, 0.8645], ["O", 0.1448, 0.4957, 0.6644], ["Tb", 0.1474, 0.0114, 0.8799], ["Tb", 0.672, 0.1207, 0.621], ["O", 0.4821, 0.0122, 0.5949], ["O", 0.1503, 0.3266, 0.9619], ["Tb", 0.841, 0.4937, 0.6213], ["O", 0.1833, 0.6803, 0.9154], ["O", 0.0244, 0.0055, 0.9634], ["O", 0.4438, 0.3535, 0.6581], ["Tb", 0.3563, 0.3518, 0.6181], ["O", 0.8356, 0.043, 0.6397], ["Nb", 0.0691, 0.3784, 0.8531], ["O", 0.4082, 0.5278, 0.9178], ["O", 0.5185, 0.4332, 0.8372], ["Nb", 0.1317, 0.2571, 0.7244], ["Nb", 0.3082, 0.861, 0.9032], ["O", 0.4709, 0.191, 0.6919], ["O", 0.1882, 0.854, 0.595], ["O", 0.3475, 0.1983, 0.5945], ["O", 0.1251, 0.062, 0.7064], ["Nb", 0.1597, 0.5155, 0.6251], ["O", 0.3218, 0.0134, 0.6431], ["O", 0.6655, 0.8289, 0.5956], ["Tb", 0.4405, 0.4565, 0.8815], ["O", 0.5486, 0.3601, 0.9011], ["O", 0.0908, 0.5576, 0.7095], ["O", 0.9911, 0.3326, 0.92], ["O", 0.9239, 0.4005, 0.8635], ["Tb", 0.8288, 0.8273, 0.6248], ["O", 0.6108, 0.7073, 0.6454], ["Nb", 0.8487, 0.3417, 0.9401], ["O", 0.5157, 0.4484, 0.9636], ["O", 0.1214, 0.1402, 0.7556], ["Tb", 0.9312, 0.3778, 0.6824], ["O", 0.7698, 0.4234, 0.699], ["O", 0.9821, 0.2328, 0.7055], ["O", 0.8454, 0.4746, 0.9162], ["Tb", 0.6042, 0.6358, 0.9412], ["O", 0.2151, 0.7105, 0.6402], ["Nb", 0.9909, 0.1689, 0.6214], ["O", 0.4814, 0.8766, 0.9036], ["Tb", 0.2754, 0.1406, 0.6717], ["O", 0.495, 0.5471, 0.5951], ["Tb", 0.4517, 0.5503, 0.6786], ["O", 0.576, 0.2157, 0.8482], ["Nb", 0.1106, 0.8993, 0.7213], ["O", 0.8249, 0.1643, 0.9614], ["O", 0.9977, 0.5001, 0.9619], ["O", 0.8014, 0.9884, 0.9102], ["Tb", 0.9875, 0.6705, 0.9375], ["O", 0.8187, 0.6708, 0.96], ["O", 0.64, 0.5573, 0.6941], ["Nb", 0.5041, 0.7141, 0.6178], ["O", 0.8415, 0.6711, 0.5986], ["O", 0.0441, 0.9623, 0.8058], ["Tb", 0.6201, 0.9826, 0.9387], ["O", 0.3634, 0.1295, 0.8011], ["O", 0.6839, 0.2013, 0.9184], ["O", 0.9026, 0.8094, 0.6641], ["O", 0.7072, 0.3392, 0.9649], ["O", 0.317, 0.1508, 0.965], ["Nb", 0.7595, 0.8653, 0.8818], ["Nb", 0.1759, 0.0058, 0.9436], ["O", 0.8446, 0.1638, 0.5943], ["O", 0.3574, 0.6653, 0.9627], ["O", 0.1832, 0.9367, 0.7565], ["O", 0.3449, 0.0373, 0.9199], ["O", 0.2243, 0.2573, 0.8005], ["O", 0.3229, 0.6739, 0.5969], ["O", 0.1622, 0.3573, 0.5986], ["Nb", 0.2028, 0.6743, 0.6843], ["O", 0.1496, 0.1952, 0.6417], ["Nb", 0.8371, 0.6438, 0.6819], ["O", 0.6966, 0.3179, 0.5976], ["Nb", 0.3241, 0.8888, 0.62], ["O", 0.4974, 0.8745, 0.6319], ["O", 0.1392, 0.3823, 0.7524], ["Nb", 0.0985, 0.3084, 0.7883], ["O", 0.6612, 0.8354, 0.9613], ["O", 0.723, 0.5285, 0.6508], ["O", 0.1509, 0.1232, 0.9164], ["O", 0.3757, 0.6976, 0.6899], ["Nb", 0.1893, 0.0689, 0.7844], ["Nb", 0.4418, 0.2464, 0.8346], ["O", 0.0378, 0.532, 0.5981], ["O", 0.2318, 0.4582, 0.8719], ["Tb", 0.9937, 0.153, 0.9376], ["Tb", 0.2248, 0.5152, 0.9349], ["O", 0.658, 0.6801, 0.8925], ["O", 0.7003, 0.9081, 0.8507], ["O", 0.9271, 0.1571, 0.793], ["O", 0.0806, 0.8622, 0.9141], ["O", 0.1093, 0.4334, 0.8151], ["O", 0.935, 0.7491, 0.717], ["O", 0.9681, 0.5931, 0.666], ["O", 0.1528, 0.8436, 0.9637], ["O", 0.0078, 0.189, 0.8513], ["Tb", 0.513, 0.2523, 0.941], ["Tb", 0.894, 0.0109, 0.8274], ["O", 0.7065, 0.2766, 0.6539], ["O", 0.2842, 0.3525, 0.7026], ["O", 0.9759, 0.3369, 0.6343], ["O", 0.5052, 0.0418, 0.9637], ["O", 0.9858, 0.0192, 0.5982], ["Nb", 0.612, 0.3482, 0.6766], ["O", 0.2586, 0.8951, 0.8705], ["O", 0.3464, 0.5411, 0.6365], ["O", 0.2112, 0.8596, 0.6967]]}, "structure_after_r2scan": {"lattice_angstrom": [[9.567, 5.524, 0.0], [-9.567, 5.524, 0.0], [0.0, 0.0, 50.114]], "sites_fractional": [["Ga", 0.0058, 0.5043, 0.5605], ["Ga", 0.1677, 0.8364, 0.5589], ["Ga", 0.0006, 0.003, 0.5608], ["Ga", 0.1664, 0.3368, 0.5602], ["Ga", 0.331, 0.6666, 0.5595], ["Ga", 0.3349, 0.1678, 0.5597], ["Ga", 0.5039, 0.5065, 0.5594], ["Ga", 0.669, 0.8349, 0.5584], ["Ga", 0.4957, 0.0004, 0.5583], ["Ga", 0.667, 0.3285, 0.5617], ["Ga", 0.8351, 0.6671, 0.5616], ["Ga", 0.8343, 0.1672, 0.5582], ["N", 0.1676, 0.6693, 0.5467], ["N", 0.3319, 0.0016, 0.5458], ["N", 0.1653, 0.1696, 0.5477], ["N", 0.3326, 0.5009, 0.547], ["N", 0.4995, 0.8328, 0.5473], ["N", 0.5056, 0.3384, 0.5478], ["N", 0.6718, 0.6695, 0.5469], ["N", 0.8348, 0.0001, 0.5465], ["N", 0.6657, 0.1645, 0.5466], ["N", 0.8356, 0.4999, 0.5487], ["N", 0.9995, 0.8357, 0.5481], ["N", 0.0016, 0.3371, 0.5472], ["Ga", 0.1667, 0.6668, 0.5079], ["Ga", 0.333, 0.0004, 0.5075], ["Ga", 0.1663, 0.167, 0.5085], ["Ga", 0.333, 0.4998, 0.5081], ["Ga", 0.4998, 0.8332, 0.508], ["Ga", 0.5014, 0.3342, 0.5087], ["Ga", 0.6678, 0.6667, 0.5081], ["Ga", 0.8339, 0.9999, 0.5078], ["Ga", 0.6664, 0.1669, 0.5079], ["Ga", 0.8334, 0.4999, 0.509], ["Ga", 0.9994, 0.8337, 0.5086], ["Ga", 0.0008, 0.3345, 0.5081], ["N", 0.0, 0.5, 0.4953], ["N", 0.1667, 0.8333, 0.4953], ["N", 0.0, 0.0, 0.4953], ["N", 0.1667, 0.3333, 0.4953], ["N", 0.3333, 0.6667, 0.4953], ["N", 0.3333, 0.1667, 0.4953], ["N", 0.5, 0.5, 0.4953], ["N", 0.6667, 0.8333, 0.4953], ["N", 0.5, 0.0, 0.4953], ["N", 0.6667, 0.3333, 0.4953], ["N", 0.8333, 0.6667, 0.4953], ["N", 0.8333, 0.1667, 0.4953], ["Ga", 0.0, 0.5, 0.4562], ["Ga", 0.1667, 0.8333, 0.4562], ["Ga", 0.0, 0.0, 0.4562], ["Ga", 0.1667, 0.3333, 0.4562], ["Ga", 0.3333, 0.6667, 0.4562], ["Ga", 0.3333, 0.1667, 0.4562], ["Ga", 0.5, 0.5, 0.4562], ["Ga", 0.6667, 0.8333, 0.4562], ["Ga", 0.5, 0.0, 0.4562], ["Ga", 0.6667, 0.3333, 0.4562], ["Ga", 0.8333, 0.6667, 0.4562], ["Ga", 0.8333, 0.1667, 0.4562], ["N", 0.1667, 0.6667, 0.4435], ["N", 0.3333, 1.0, 0.4435], ["N", 0.1667, 0.1667, 0.4435], ["N", 0.3333, 0.5, 0.4435], ["N", 0.5, 0.8333, 0.4435], ["N", 0.5, 0.3333, 0.4435], ["N", 0.6667, 0.6667, 0.4435], ["N", 0.8333, 1.0, 0.4435], ["N", 0.6667, 0.1667, 0.4435], ["N", 0.8333, 0.5, 0.4435], ["N", 0.0, 0.8333, 0.4435], ["N", 1.0, 0.3333, 0.4435], ["Ga", 0.1667, 0.6667, 0.4044], ["Ga", 0.3333, 1.0, 0.4044], ["Ga", 0.1667, 0.1667, 0.4044], ["Ga", 0.3333, 0.5, 0.4044], ["Ga", 0.5, 0.8333, 0.4044], ["Ga", 0.5, 0.3333, 0.4044], ["Ga", 0.6667, 0.6667, 0.4044], ["Ga", 0.8333, 1.0, 0.4044], ["Ga", 0.6667, 0.1667, 0.4044], ["Ga", 0.8333, 0.5, 0.4044], ["Ga", 0.0, 0.8333, 0.4044], ["Ga", 1.0, 0.3333, 0.4044], ["N", 0.0, 0.5, 0.3916], ["N", 0.1667, 0.8333, 0.3916], ["N", 0.0, 0.0, 0.3916], ["N", 0.1667, 0.3333, 0.3916], ["N", 0.3333, 0.6667, 0.3916], ["N", 0.3333, 0.1667, 0.3916], ["N", 0.5, 0.5, 0.3916], ["N", 0.6667, 0.8333, 0.3916], ["N", 0.5, 0.0, 0.3916], ["N", 0.6667, 0.3333, 0.3916], ["N", 0.8333, 0.6667, 0.3916], ["N", 0.8333, 0.1667, 0.3916], ["Ga", 0.0, 0.5, 0.3526], ["Ga", 0.1667, 0.8333, 0.3526], ["Ga", 0.0, 0.0, 0.3526], ["Ga", 0.1667, 0.3333, 0.3526], ["Ga", 0.3333, 0.6667, 0.3526], ["Ga", 0.3333, 0.1667, 0.3526], ["Ga", 0.5, 0.5, 0.3526], ["Ga", 0.6667, 0.8333, 0.3526], ["Ga", 0.5, 0.0, 0.3526], ["Ga", 0.6667, 0.3333, 0.3526], ["Ga", 0.8333, 0.6667, 0.3526], ["Ga", 0.8333, 0.1667, 0.3526], ["N", 0.1667, 0.6667, 0.3398], ["N", 0.3333, 1.0, 0.3398], ["N", 0.1667, 0.1667, 0.3398], ["N", 0.3333, 0.5, 0.3398], ["N", 0.5, 0.8333, 0.3398], ["N", 0.5, 0.3333, 0.3398], ["N", 0.6667, 0.6667, 0.3398], ["N", 0.8333, 1.0, 0.3398], ["N", 0.6667, 0.1667, 0.3398], ["N", 0.8333, 0.5, 0.3398], ["N", 0.0, 0.8333, 0.3398], ["N", 1.0, 0.3333, 0.3398], ["H", 0.3333, 1.0, 0.3195], ["H", 0.1667, 0.1667, 0.3195], ["H", 0.3333, 0.5, 0.3195], ["H", 0.5, 0.8333, 0.3195], ["H", 0.6667, 0.6667, 0.3195], ["H", 0.6667, 0.1667, 0.3195], ["H", 0.8333, 0.5, 0.3195], ["H", 0.0, 0.8333, 0.3195], ["H", 1.0, 0.3333, 0.3195], ["Ga", 0.0002, 0.5008, 0.0001], ["Ga", 0.1651, 0.8318, 0.0009], ["Ga", 0.0008, 0.9975, 0.0012], ["Ga", 0.165, 0.3316, 0.9988], ["Ga", 0.3426, 0.6654, 0.9983], ["Ga", 0.3307, 0.1638, 0.0026], ["Ga", 0.4969, 0.4871, 0.9995], ["Ga", 0.6649, 0.8352, 0.9986], ["Ga", 0.4981, 0.0046, 0.0001], ["Ga", 0.6725, 0.3343, 0.0017], ["Ga", 0.8258, 0.6665, 0.9974], ["Ga", 0.8309, 0.1663, 0.0], ["N", 0.1714, 0.6658, 0.0113], ["N", 0.3291, 0.9967, 0.0138], ["N", 0.1649, 0.1665, 0.0133], ["N", 0.3333, 0.4944, 0.0124], ["N", 0.5003, 0.8369, 0.0124], ["N", 0.5015, 0.3262, 0.0138], ["N", 0.6603, 0.6644, 0.0117], ["N", 0.8342, 0.0003, 0.012], ["N", 0.6684, 0.1665, 0.0138], ["N", 0.8361, 0.5059, 0.0126], ["N", 0.9955, 0.8287, 0.0127], ["N", 0.998, 0.3332, 0.0124], ["Ga", 0.1681, 0.6664, 0.0511], ["Ga", 0.3332, 0.9994, 0.0523], ["Ga", 0.1662, 0.1673, 0.052], ["Ga", 0.3333, 0.4991, 0.0512], ["Ga", 0.5, 0.8337, 0.0512], ["Ga", 0.5005, 0.333, 0.0523], ["Ga", 0.666, 0.6665, 0.0509], ["Ga", 0.8329, 0.9999, 0.0514], ["Ga", 0.6669, 0.1664, 0.0521], ["Ga", 0.8342, 0.5019, 0.0515], ["Ga", 0.9987, 0.832, 0.0516], ["Ga", 0.9998, 0.3332, 0.0514], ["N", 0.0, 0.5, 0.0646], ["N", 0.1667, 0.8333, 0.0646], ["N", 0.0, 0.0, 0.0646], ["N", 0.1667, 0.3333, 0.0646], ["N", 0.3333, 0.6667, 0.0646], ["N", 0.3333, 0.1667, 0.0646], ["N", 0.5, 0.5, 0.0646], ["N", 0.6667, 0.8333, 0.0646], ["N", 0.5, 0.0, 0.0646], ["N", 0.6667, 0.3333, 0.0646], ["N", 0.8333, 0.6667, 0.0646], ["N", 0.8333, 0.1667, 0.0646], ["Ga", 0.0, 0.5, 0.1037], ["Ga", 0.1667, 0.8333, 0.1037], ["Ga", 0.0, 0.0, 0.1037], ["Ga", 0.1667, 0.3333, 0.1037], ["Ga", 0.3333, 0.6667, 0.1037], ["Ga", 0.3333, 0.1667, 0.1037], ["Ga", 0.5, 0.5, 0.1037], ["Ga", 0.6667, 0.8333, 0.1037], ["Ga", 0.5, 0.0, 0.1037], ["Ga", 0.6667, 0.3333, 0.1037], ["Ga", 0.8333, 0.6667, 0.1037], ["Ga", 0.8333, 0.1667, 0.1037], ["N", 0.1667, 0.6667, 0.1164], ["N", 0.3333, 1.0, 0.1164], ["N", 0.1667, 0.1667, 0.1164], ["N", 0.3333, 0.5, 0.1164], ["N", 0.5, 0.8333, 0.1164], ["N", 0.5, 0.3333, 0.1164], ["N", 0.6667, 0.6667, 0.1164], ["N", 0.8333, 1.0, 0.1164], ["N", 0.6667, 0.1667, 0.1164], ["N", 0.8333, 0.5, 0.1164], ["N", 0.0, 0.8333, 0.1164], ["N", 1.0, 0.3333, 0.1164], ["Ga", 0.1667, 0.6667, 0.1555], ["Ga", 0.3333, 1.0, 0.1555], ["Ga", 0.1667, 0.1667, 0.1555], ["Ga", 0.3333, 0.5, 0.1555], ["Ga", 0.5, 0.8333, 0.1555], ["Ga", 0.5, 0.3333, 0.1555], ["Ga", 0.6667, 0.6667, 0.1555], ["Ga", 0.8333, 1.0, 0.1555], ["Ga", 0.6667, 0.1667, 0.1555], ["Ga", 0.8333, 0.5, 0.1555], ["Ga", 0.0, 0.8333, 0.1555], ["Ga", 1.0, 0.3333, 0.1555], ["N", 0.0, 0.5, 0.1682], ["N", 0.1667, 0.8333, 0.1682], ["N", 0.0, 0.0, 0.1682], ["N", 0.1667, 0.3333, 0.1682], ["N", 0.3333, 0.6667, 0.1682], ["N", 0.3333, 0.1667, 0.1682], ["N", 0.5, 0.5, 0.1682], ["N", 0.6667, 0.8333, 0.1682], ["N", 0.5, 0.0, 0.1682], ["N", 0.6667, 0.3333, 0.1682], ["N", 0.8333, 0.6667, 0.1682], ["N", 0.8333, 0.1667, 0.1682], ["Ga", 0.0, 0.5, 0.2073], ["Ga", 0.1667, 0.8333, 0.2073], ["Ga", 0.0, 0.0, 0.2073], ["Ga", 0.1667, 0.3333, 0.2073], ["Ga", 0.3333, 0.6667, 0.2073], ["Ga", 0.3333, 0.1667, 0.2073], ["Ga", 0.5, 0.5, 0.2073], ["Ga", 0.6667, 0.8333, 0.2073], ["Ga", 0.5, 0.0, 0.2073], ["Ga", 0.6667, 0.3333, 0.2073], ["Ga", 0.8333, 0.6667, 0.2073], ["Ga", 0.8333, 0.1667, 0.2073], ["N", 0.1667, 0.6667, 0.2201], ["N", 0.3333, 1.0, 0.2201], ["N", 0.1667, 0.1667, 0.2201], ["N", 0.3333, 0.5, 0.2201], ["N", 0.5, 0.8333, 0.2201], ["N", 0.5, 0.3333, 0.2201], ["N", 0.6667, 0.6667, 0.2201], ["N", 0.8333, 1.0, 0.2201], ["N", 0.6667, 0.1667, 0.2201], ["N", 0.8333, 0.5, 0.2201], ["N", 0.0, 0.8333, 0.2201], ["N", 1.0, 0.3333, 0.2201], ["H", 0.3333, 1.0, 0.2404], ["H", 0.1667, 0.1667, 0.2404], ["H", 0.3333, 0.5, 0.2404], ["H", 0.5, 0.8333, 0.2404], ["H", 0.6667, 0.6667, 0.2404], ["H", 0.6667, 0.1667, 0.2404], ["H", 0.8333, 0.5, 0.2404], ["H", 0.0, 0.8333, 0.2404], ["H", 1.0, 0.3333, 0.2404], ["O", 0.3062, 0.2024, 0.8612], ["Tb", 0.709, 0.3249, 0.8824], ["O", 0.9055, 0.885, 0.8655], ["O", 0.1432, 0.4815, 0.6644], ["Tb", 0.1302, 0.0072, 0.8786], ["Tb", 0.6683, 0.1088, 0.6211], ["O", 0.4786, 0.9992, 0.5951], ["O", 0.1413, 0.3214, 0.9627], ["Tb", 0.8375, 0.4836, 0.6207], ["O", 0.1798, 0.6813, 0.9168], ["O", 0.0249, 0.0045, 0.9638], ["O", 0.4388, 0.3387, 0.6581], ["Tb", 0.3546, 0.3398, 0.6177], ["O", 0.8351, 0.0366, 0.6402], ["Nb", 0.0618, 0.3541, 0.8508], ["O", 0.3851, 0.5052, 0.9177], ["O", 0.5132, 0.4242, 0.8359], ["Nb", 0.1232, 0.2356, 0.7237], ["Nb", 0.2981, 0.8599, 0.9028], ["O", 0.4661, 0.1824, 0.6932], ["O", 0.184, 0.8419, 0.5954], ["O", 0.3383, 0.1783, 0.595], ["O", 0.1169, 0.0457, 0.7077], ["Nb", 0.1572, 0.5058, 0.6251], ["O", 0.3189, 0.9986, 0.6441], ["O", 0.6635, 0.824, 0.596], ["Tb", 0.4339, 0.4501, 0.8807], ["O", 0.5474, 0.3598, 0.9005], ["O", 0.0833, 0.5438, 0.709], ["O", 0.9872, 0.3297, 0.9205], ["O", 0.9183, 0.3764, 0.8623], ["Tb", 0.8273, 0.8182, 0.6252], ["O", 0.607, 0.6978, 0.6458], ["Nb", 0.8455, 0.3417, 0.9401], ["O", 0.5113, 0.4472, 0.9641], ["O", 0.1125, 0.1276, 0.7572], ["Tb", 0.9241, 0.3603, 0.6815], ["O", 0.7656, 0.411, 0.6989], ["O", 0.9743, 0.216, 0.7055], ["O", 0.8431, 0.4736, 0.9157], ["Tb", 0.5733, 0.6348, 0.9425], ["O", 0.2112, 0.698, 0.6406], ["Nb", 0.9884, 0.1602, 0.6212], ["O", 0.4709, 0.8713, 0.9038], ["Tb", 0.268, 0.1261, 0.672], ["O", 0.4951, 0.5386, 0.5955], ["Tb", 0.4426, 0.5341, 0.6785], ["O", 0.5674, 0.2079, 0.8481], ["Nb", 0.0987, 0.8779, 0.7213], ["O", 0.821, 0.1665, 0.9618], ["O", 0.996, 0.5011, 0.9619], ["O", 0.7941, 0.9874, 0.9098], ["Tb", 0.9765, 0.6711, 0.9375], ["O", 0.8116, 0.6718, 0.9608], ["O", 0.6318, 0.5379, 0.694], ["Nb", 0.5022, 0.7045, 0.6178], ["O", 0.8389, 0.6627, 0.5987], ["O", 0.0424, 0.9471, 0.8081], ["Tb", 0.6128, 0.985, 0.9384], ["O", 0.3545, 0.1081, 0.8017], ["O", 0.6803, 0.2018, 0.9185], ["O", 0.9, 0.7973, 0.6648], ["O", 0.7061, 0.3409, 0.9652], ["O", 0.315, 0.1506, 0.9652], ["Nb", 0.7401, 0.8594, 0.8819], ["Nb", 0.1765, 0.0068, 0.9434], ["O", 0.8438, 0.1575, 0.5943], ["O", 0.3752, 0.6497, 0.9629], ["O", 0.1657, 0.9169, 0.7565], ["O", 0.3469, 0.0353, 0.9209], ["O", 0.2196, 0.2381, 0.8014], ["O", 0.3224, 0.6671, 0.5973], ["O", 0.1611, 0.3498, 0.5989], ["Nb", 0.1983, 0.6603, 0.6841], ["O", 0.1461, 0.1866, 0.6418], ["Nb", 0.8301, 0.6269, 0.6814], ["O", 0.6891, 0.307, 0.5977], ["Nb", 0.321, 0.8772, 0.62], ["O", 0.4934, 0.8628, 0.6327], ["O", 0.1331, 0.3637, 0.7512], ["Nb", 0.0923, 0.2827, 0.7864], ["O", 0.663, 0.8469, 0.962], ["O", 0.7167, 0.5175, 0.6504], ["O", 0.146, 0.1197, 0.9163], ["O", 0.369, 0.6822, 0.6914], ["Nb", 0.1827, 0.0499, 0.7853], ["Nb", 0.4337, 0.2372, 0.8341], ["O", 0.0366, 0.5236, 0.5982], ["O", 0.2224, 0.4433, 0.8695], ["Tb", 0.9847, 0.1453, 0.9376], ["Tb", 0.212, 0.5087, 0.9354], ["O", 0.6338, 0.677, 0.8939], ["O", 0.6855, 0.9033, 0.8504], ["O", 0.9184, 0.1362, 0.7925], ["O", 0.0837, 0.8634, 0.9137], ["O", 0.1018, 0.4078, 0.8131], ["O", 0.9229, 0.729, 0.7172], ["O", 0.9617, 0.5781, 0.6657], ["O", 0.1499, 0.8431, 0.9638], ["O", 0.0069, 0.1635, 0.8512], ["Tb", 0.5118, 0.2588, 0.9409], ["Tb", 0.8773, 0.9883, 0.8265], ["O", 0.7007, 0.2636, 0.6541], ["O", 0.2774, 0.3334, 0.7023], ["O", 0.9717, 0.3286, 0.6344], ["O", 0.5028, 0.0438, 0.9648], ["O", 0.9838, 0.0109, 0.5984], ["Nb", 0.606, 0.335, 0.6767], ["O", 0.2471, 0.8941, 0.8701], ["O", 0.3439, 0.5311, 0.6366], ["O", 0.2043, 0.8435, 0.6972]]}, "definitions": "The barrier for holes is the channel's valence edge less the insulator's, and that for electrons is the insulator's conduction edge less the channel's. By our own rule, the glass's valence edge passes over one filled level for every 20 anions, which in oxides usually puts it 0.2 to 0.7 eV under the highest, and with nitrogen can put it further. Its conduction edge passes over up to as many empty levels that are spread over fewer than ten atoms.", "run_times": ["r²SCAN and HSE06 on the channel's crystal in our DFT code (4 atoms): 11 s on 16 vCPUs (Intel Xeon).", "melt, quench and vibrations of the glass with PET-MAD, 6 runs (96 atoms): 1,509 to 1,720 s each on 4 vCPUs (AMD EPYC).", "r²SCAN relaxation of the glass in our DFT code, 6 runs (96 atoms): 305 to 923 s each on 16 vCPUs (Intel Xeon).", "levels of the glass in our DFT code, once with HSE06 and twice with dielectric-dependent PBE0, 6 runs (96 atoms): 294 to 570 s each on 16 vCPUs (Intel Xeon).", "melt and quench of the insulator on the channel with PET-MAD, 10 runs (279 atoms): 774 to 1,708 s each on 16 vCPUs (AMD EPYC).", "r²SCAN relaxation of the stack in our DFT code, 10 runs (369 atoms): 522 to 1,020 s each on 16 vCPUs (Intel Xeon)."]}